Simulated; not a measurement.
{"formula": "NaP", "space_group": "P2_12_12_1", "property": "piezoelectric response", "method": {"name": "r²SCAN, from the Berry phases and stresses of strained cells, the Born charges and the vibrations at Γ, at 0 K", "program": "dft", "known_error": "In our tests of r²SCAN on three crystals like wurtzite, d₃₃ was 2 to 20% from the measured one, and a soft crystal's coefficients, or those whose electrons' and atoms' parts largely cancel, can be much further off."}, "notes": ["The coefficients are the independent ones of one domain, in Voigt's notation, with x along a and y in the plane of a and b. e is for a held strain, and d for a free crystal. Both change sign in the inverted crystal.", "The remaining notes are on the crystal's structure and ground state.", "The gap in r²SCAN is typically 20 to 30% too narrow, by our tests."], "caution": "Some of these results are doubtful; see the notes after them.", "values": {"largest_longitudinal_e_C_per_m2": 0.05, "largest_longitudinal_d_pC_per_N": null, "largest_shear_d_pC_per_N": null, "size_of_hydrostatic_d_pC_per_N": 0.0, "largest_longitudinal_g_mV_m_per_N": null, "largest_thickness_coupling_k2_percent": 0.1, "largest_shear_thickness_coupling_k2_percent": 2.2, "largest_clamped_film_e31f_C_per_m2": 0.37, "largest_harvesting_figure_GPa": 1.1, "e_C_per_m2": {"e14": 0.07, "e25": 0.37, "e36": -0.32}, "d_pC_per_N": null, "elastic_constants_GPa": {"C11": 59.7, "C12": 20.6, "C13": 19.9, "C22": 48.9, "C23": 15.7, "C33": 51.0, "C44": 10.4, "C55": 24.6, "C66": 8.7}}, "structure": {"cell": {"a": 5.605, "b": 6.02, "c": 10.084}, "sites": [["Na", "4a", 0.1149, 0.1125, 0.4185], ["Na", "4a", 0.1557, 0.3349, 0.7843], ["P", "4a", 0.1121, 0.5566, 0.5338], ["P", "4a", 0.1543, 0.1798, 0.1166]], "relaxed_in": "r²SCAN", "starting_structure": "a measured one from the Crystallography Open Database"}, "ground_state": {"method": "r²SCAN", "program": "dft", "energy_above_hull_meV_per_atom": 0, "magnetic_order": "none"}, "notes_on_the_results": {"notes": ["Strain coefficients, for a free crystal, as calculated but too unsure to count: d₁₄ = 6.8, d₂₅ = 14.9 and d₃₆ = −36.7 pC/N.", "The longitudinal e is largest in size along (x, y, z) = (0.58, 0.58, 0.58), at +0.05 C/m². Of that, 0.00 comes from the electrons with the atoms held, and +0.05 from the atoms' shifts.", "A plate's most nearly longitudinal thickness vibration has a coupling k² of up to 0.1%, with the plate's normal along (x, y, z) = (0.61, 0.57, 0.55). Along it, the static permittivity with the cell held is 12.9, and the stiffness against stretching is 50 GPa. A shear thickness vibration's k² is up to 2.2%, with the normal along (x, y, z) = (0.63, 0.77, 0.00). Its motion is along (x, y, z) = (0.00, 0.00, 1.00), with an e of 0.22 C/m² in size and a stiffness at zero field of 16.1 GPa. The static permittivity along that normal is 14.1.", "In a film that its substrate holds in the plane, the transverse coefficient e₃₁,f, which is the charge on its faces for a stretch in the plane, is up to 0.37 C/m² in size, with the film's normal along b. With that normal, e₃₁,f is −0.37 C/m² for a stretch along (x, y, z) = (0.71, 0.00, −0.71), against +0.37 for one across that. Of the −0.37, −0.10 comes from the electrons with the atoms held, and −0.27 from the atoms' shifts, to which the vibration at 66 cm⁻¹ (80% Na and 20% P, by kinetic energy) gives −0.25. The harvesting figure e₃₁,f²/ε is up to 1.1 GPa, with the normal along c, where e₃₁,f is 0.32 C/m² in size and the film's relative permittivity is 10.4.", "The strain coefficients d are too unsure to count one by one, since together they would change by more than a quarter with C₁₁, C₂₂, … C₆₆ each 1 GPa stiffer and the vibrations stiffer by their likely error. Most of that change comes from the vibrations, the lowest of which is at 51 cm⁻¹. So stiffened, the largest longitudinal d would be 0.8 pC/N, a plate's largest voltage coefficient g would be 6.8 mV m/N and the largest shear coefficient would be 22.6 pC/N. The crystal isn't polar, so an equal pressure on all sides gives no polarisation.", "Those oversensitive figures came out as follows: the largest longitudinal d 2.9 pC/N, a plate's largest g 24.2 mV m/N and the largest shear coefficient 36.7 pC/N."]}, "run_times": {"this_property": ["r²SCAN DFPT Γ-point phonons, permittivity and Born charges with their ground state (16 atoms, 64 k-points, further k-points of its own for the field's response): 80 s on 16 vCPUs (AMD EPYC).", "r²SCAN single point with Berry-phase polarisation (16 atoms, 144 k-points): 35 s on 4 vCPUs (Intel Xeon).", "r²SCAN single point with Berry-phase polarisation, 6 runs (16 atoms, 144 k-points): 7 to 16 s each on 16 vCPUs, summing to 67 s.", "Together these used 42 vCPU-minutes."]}}